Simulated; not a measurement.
{"formula": "Nb3Co4Ga2", "space_group": "P-3m1", "property": "magnetocrystalline anisotropy and orbital moments", "method": {"name": "r²SCAN with spin–orbit coupling, in the projected form, by second variation, summed by tetrahedra", "program": "dft", "known_error": "On 20 ferromagnetic metals in our tests, given their measured structures and orders, it had the measured easy direction for 16 and the anisotropy constant within a factor of two for 10, but another order can reverse its sign. r²SCAN has no unique form for spins that can tilt. On 60 random magnets with small cells, in the DFT code but with smearing, older PAW data and coarser k-meshes, the spin–orbit part in its multicollinear form, which we trust less, differed from the projected form's by a median of 21%, and had the other sign for 6. In the projected form, second variation came within 10% of self-consistent runs for 56 of the 58 of those that had both."}, "notes": ["The anisotropy is for 0 K, and includes the dipolar energy. We haven't tested the orbital moments against measurements.", "An element's sites are numbered as they come in the structure.", "The remaining notes are on the crystal's structure and ground state.", "r²SCAN puts the magnetic metals Cr, Fe and Co too low in energy beside many of their compounds, so one that has been made can seem unstable, most of all where that element is among its competing phases.", "r²SCAN can give a metal moments that are too large, or that the real one lacks, and can choose the wrong order."], "values": {"anisotropy_constant_MJ_per_m3": -0.27, "anisotropy_energy_meV_per_magnetic_atom": -0.052, "easy_plane_at_right_angles_to": "c", "direction_is_clear_of_the_k_point_error": true, "field_that_turns_it_out_of_the_plane_T": 1.5, "spin_magnetisation_T": 0.47, "orbital_moments_μB": {"spins along c": {"Nb1": -0.009, "Nb2": 0.005, "Co1": 0.041, "Co2": 0.039}, "spins along a": {"Nb1": -0.001, "Nb2": 0.0, "Co1": 0.049, "Co2": 0.043}}}, "structure": {"cell": {"a": 4.235, "c": 7.928}, "sites": [["Nb", "1a", 0, 0, 0], ["Nb", "2d", "1/3", "2/3", 0.4202], ["Co", "2c", 0, 0, 0.3331], ["Co", "2d", "1/3", "2/3", 0.1007], ["Ga", "2d", "1/3", "2/3", 0.7825]], "relaxed_in": "r²SCAN", "starting_structure": "a calculated one from the Alexandria database"}, "ground_state": {"method": "r²SCAN", "program": "dft", "energy_above_hull_meV_per_atom": 96, "magnetic_order": "ferromagnetic"}, "notes_on_the_results": {"notes": ["Spin–orbit coupling is added to the collinear state by second variation. In r²SCAN the spin moments within atomic spheres are Nb1 −0.11, Nb2 0.10, Co1 1.28, Co2 1.32 μB.", "The spins lie in the plane at right angles to c. Along c they cost 0.052 meV per magnetic atom more, so K = −0.273 MJ/m³, to within about 0.009 from the k-points and how they are summed.", "In meV per magnetic atom, the energy along a less that along c is made of −0.057 from spin–orbit coupling in second variation with smearing, +0.003 from removing the smearing and +0.002 from the dipolar fields between the atoms (without a sample's shape). Half the change in each element's spin–orbit energy is Nb −0.063, Co −0.001, Ga +0.007. That splits what two elements cause together equally between them, and would add up to the first part if second order were exact.", "Orbital moments are means over a site's atoms, projected on orthogonalised (Löwdin) atomic orbitals, in second variation, and positive where parallel to the atom's spin.", "As a magnet it has no easy axis, and so no magnetic hardness.", "The dipolar part is summed over the spin density of the run without spin–orbit coupling. It leaves out each atom's field on itself, taking an atom to be all the points that lie nearest to it.", "In its projected form, r²SCAN sees the spin density only along the direction that is being tested, so a tilt of the spins away from that direction has no exchange field.", "The finest k-mesh has 3,000 points. The directions' energies are summed on it by tetrahedra, which have no smearing but converge more slowly with the k-mesh. The density, the spin and orbital moments and the elements' shares have a Gaussian smearing of 0.1 eV. The PAW data and the cutoff, of 561 eV, are the defaults of the DFT code."]}, "run_times": {"this_property": ["r²SCAN single point (9 atoms, 375 k-points, spin-polarised): 19 s on 4 vCPUs (Intel Xeon).", "NumPy and SciPy, dipolar sum over the spin density: 4 s on 4 vCPUs (Intel Xeon).", "r²SCAN single point with force-theorem magnetic anisotropy, continued from the converged state (9 atoms, 375 k-points, 3,000-point k-mesh for the non-self-consistent bands, spin-polarised): 2.8 min on 4 vCPUs (Intel Xeon).", "Together these used 13 vCPU-minutes."]}}